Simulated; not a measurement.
{"formula": "SrPtGe", "space_group": "P2_13", "property": "Bader charges", "method": {"name": "r²SCAN, with Bader's analysis of the density", "program": "our DFT code", "known_error": "In our tests on over 100 crystals, our DFT code's and VASP's mean charges of an element differed by 0.01 e in the median, and by about 0.3 e at most, in perchlorates, where our DFT code's match a calculation with all the electrons."}, "notes": ["A Bader charge is not an oxidation state: in a salt it's usually smaller, and in an alloy it also counts how the atoms share the space.", "Our own script averages the atoms' charges, and gives any maximum of the density on a bond between two like atoms of a non-metal or metalloid to those atoms.", "Electrons between the atoms, as in an electride, count as an atom's unless the density has a maximum there.", "The values leave out spin–orbit coupling."], "structure": {"cell": {"a": 6.627}, "sites": [["Sr", "4a", 0.1176, 0.1176, 0.1176], ["Pt", "4a", 0.8336, 0.8336, 0.8336], ["Ge", "4a", 0.4156, 0.4156, 0.4156]], "relaxed_in": "r²SCAN", "starting_structure": "a calculated one from the Materials Project"}, "values": {"mean_charges_e": {"Sr": 1.42, "Pt": -1.38, "Ge": -0.04}, "mean_basin_volumes_Å3": {"Sr": 20.1, "Pt": 30.7, "Ge": 22.0}}, "ground_state": {"method": "r²SCAN", "program": "our DFT code", "energy_above_hull_meV_per_atom": 0, "magnetic_order": "none"}, "run_times": {"this_property": ["Our DFT code, r²SCAN single point with Bader charges (12 atoms, 432 k-points): 26 s on 4 vCPUs (AMD EPYC)."]}}